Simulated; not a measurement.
{"formula": "Hg2SeO2F2", "space_group": "P2/c", "property": "orbital make-up of the electronic states", "method": {"name": "r²SCAN+rVV10, with Löwdin's projections of the states", "program": "our DFT code", "known_error": "In our tests on 61 crystals, our DFT code and VASP agreed within 0.05 eV on a centre and 1 point on a share nine times in ten, but another choice of orbitals often changes a share by 10 to 60% of itself, and typically moves a centre by 0.1 eV, or by 0.3 for an early metal's d and 0.7 for a metal's p."}, "notes": ["Our DFT code projects the states on free atoms' orbitals, made orthogonal by Löwdin's method, and our own script averages over energy, so counts and shares are approximate.", "A shell's centre is the mean energy of the middle 80% of its filled states, over all its element's atoms, and its marks are the means around their 10% and 90% points. Its count includes its share of the bonds, so a formally empty shell has one too.", "What a shell has below the lowest energy that is counted, as in the 2s bands of N, O and F, is left out, so its count can be short.", "Energies are from the valence-band top, and states are counted down to −12 eV, or −17 for Hg 5d. A shell may have gaps between its marks, so its centre is a mean and needn't be a level. Weight in a distant band can pull a mark far out, and the centre too.", "The shares of the highest filled and the lowest empty state are means over any states that are degenerate with them. Those within 0.3 eV can differ, since a flatter band nearby can outweigh that state.", "These states are calculated without spin–orbit coupling, which would split Hg 5d and Se 4p.", "The remaining notes are on the crystal's structure and ground state.", "The gap in r²SCAN+rVV10 is typically 20 to 30% too narrow, by our tests."], "values": {"filled_shells": {"Hg 5d": {"electrons_per_atom": 9.9, "centre_eV": -4.71, "lower_mark_eV": -6.1, "upper_mark_eV": -3.4}, "Se 4p": {"electrons_per_atom": 2.0, "centre_eV": -4.9, "lower_mark_eV": -7.0, "upper_mark_eV": -1.0}, "O 2p": {"electrons_per_atom": 4.9, "centre_eV": -2.54, "lower_mark_eV": -6.6, "upper_mark_eV": -0.4}, "F 2p": {"electrons_per_atom": 5.6, "centre_eV": -3.13, "lower_mark_eV": -5.8, "upper_mark_eV": -1.2}}, "shares_within_0.3_eV_of_the_valence_band_top_percent": {"O 2p": 44, "F 2p": 15, "Se 4p": 5, "Hg 5d": 2, "the rest": 34}, "shares_within_0.3_eV_of_the_conduction_band_bottom_percent": {"Se 4p": 10, "O 2p": 10, "Hg 5d": 6, "F 2p": 5, "the rest": 69}, "shares_of_the_highest_filled_state_percent": {"O 2p": 41, "F 2p": 10, "Se 4p": 4, "Hg 5d": 1, "the rest": 44}, "shares_of_the_lowest_empty_state_percent": {"O 2p": 10, "Se 4p": 10, "Hg 5d": 7, "F 2p": 3, "the rest": 70}}, "structure": {"cell": {"a": 6.556, "b": 4.712, "c": 7.858, "beta": 92.67}, "sites": [["Hg", "4g", 0.3259, 0.0913, 0.0351], ["Se", "2e", 0, 0.4681, 0.25], ["O", "4g", 0.027, 0.2365, 0.0872], ["F", "4g", 0.2918, 0.4695, 0.2988]], "relaxed_in": "r²SCAN+rVV10", "starting_structure": "a calculated one, made by putting other elements into a structure from the Materials Project or the Crystallography Open Database and relaxing it with the learned potential PET-OMat"}, "ground_state": {"method": "r²SCAN+rVV10", "program": "our DFT code", "energy_above_hull_meV_per_atom": 27, "magnetic_order": "none"}, "notes_on_the_results": {"notes": ["The rest of the states lies in shells that aren't named, such as most elements' outer s, or in no orbital, as between the atoms. At the conduction-band bottom and highest filled state it is so large that the named shells are a poor description. Most metals' empty p shells aren't projected on, so their neighbours' counts and shares take in part of that weight."]}, "run_times": {"this_property": ["Our DFT code, r²SCAN+rVV10 single point with density of states (14 atoms, 96 k-points, 756-point k-mesh for the density of states): 25 s on 16 vCPUs (AMD EPYC)."]}}